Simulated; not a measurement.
{"formula": "Fr2YbF6", "space_group": "P-62m", "property": "electric field gradients and quadrupole couplings", "method": {"name": "r²SCAN", "program": "dft", "known_error": "In our tests on 74 crystals, none a known magnet or with a U, 83 quadrupole couplings lay typically 10% from the measured ones, but small ones can be far off, and in four salts with nearly degenerate d orbitals Fe's Mössbauer splittings were mostly 1.6 to 3 times too large."}, "notes": ["The gradients are for atoms at rest. Vzz is the tensor's principal value of largest size. A site's number counts its element's sites in the structure's order.", "Spin–orbit coupling is left out, which can move the gradients at and beside Yb. In our tests it moved some heavy elements' by next to nothing, and Bi's in Bi₂Se₃ by over half.", "We haven't compared a gradient at Fr with measurement, so the known error doesn't cover it.", "The remaining notes are on the crystal's structure and ground state.", "Nearly all the compounds of Fr from which the hull is built are copies of like elements' compounds, so a missing competing phase is likelier than usual.", "r²SCAN binds trivalent Yb too weakly, by about 0.6 eV for each Yb atom beyond its usual error, and divalent YbCl₂ by 0.4, in our tests against measurement. It also puts Yb's filled 4f levels too high, which narrows the gap of a compound of divalent Yb or closes it.", "r²SCAN can give a metal moments that are too large, or that the real one lacks, and can choose the wrong order."], "caution": "Some of these results are doubtful; see the notes after them.", "values": {"sites": {"Fr": {"Vzz_1e21_V_per_m2": 23.0, "asymmetry": 0.08}, "Yb": {"Vzz_1e21_V_per_m2": null}, "F1": {"Vzz_1e21_V_per_m2": 7.92, "asymmetry": 0.42, "Vzz_axis": "at right angles to c"}, "F2": {"Vzz_1e21_V_per_m2": 4.02, "asymmetry": 0.93, "Vzz_axis": "at right angles to c"}}}, "structure": {"cell": {"a": 7.245, "c": 3.71}, "sites": [["Fr", "2c", "1/3", "2/3", 0], ["Yb", "1b", 0, 0, 0.5], ["F", "3f", 0.1993, 0, 0], ["F", "3g", 0.7025, 0, 0.5]], "relaxed_in": "r²SCAN", "starting_structure": "a guess, made by putting other elements into another crystal's structure, with its cell estimated from like compounds, by learned potentials and a fit to DFT's volumes"}, "ground_state": {"method": "r²SCAN", "program": "dft", "energy_above_hull_meV_per_atom": 73, "magnetic_order": "antiferromagnetic", "kind_of_order_is_decided_in_this_method": false}, "notes_on_the_results": {"notes": ["In 10²¹ V/m², Vzz comes out as −7.69 (asymmetry 0.04) at Yb. That isn't given as a value, since the f shell may be partly filled, and this calculation can't be relied on for which of its orbitals are filled.", "By Löwdin's projections, F1's p orbital along the axis of Vzz holds 1.72 electrons, and the two across it 1.90 each on average; F2's p orbital along the axis of Vzz holds 1.87 electrons, and the two across it 1.90 each on average. These counts move charge from anions to cations, so they compare only between sites with like neighbours, and to about 0.03 electron. In our tests an imbalance of under 0.2 electron followed the gradient poorly.", "At Fr, a coarser mesh of k-points may change the gradient by up to a quarter, or by 0.04 × 10²¹ V/m² where it is small.", "The gradients are those of the magnetic state, whose order, uneven filling of the orbitals or slight distortion can give a site a gradient or an asymmetry that the structure's symmetry forbids. Where it makes a site's atoms differ, the largest is given. Vzz runs from −4.71 to +7.92 at F1 and from −3.40 to +4.02 at F2.", "Where the asymmetry is near 1, Vzz's sign and axis say little.", "The remaining notes are on the crystal's structure and ground state.", "The magnetic order is undecided, since the lowest states are too close to rank with confidence.", "A distortion to a lower symmetry strains the crystal by up to 0.9% and shifts atoms by up to 0.09 Å, which is averaged out in the structure that is given.", "With an open 4f shell on Yb, the crystal may really have a gap: in our tests r²SCAN left none in NaYbS₂, to which HSE06 gave 2.2 eV."]}, "run_times": {"this_property": ["r²SCAN single point with electric field gradients, 2 runs (18 atoms, spin-polarised): 6.1 min (270 k-points) and 10 min (560 k-points) on 16 vCPUs (Intel Xeon).", "r²SCAN single point (18 atoms, 312 k-points, spin-polarised): 6.0 min on 16 vCPUs (Intel Xeon).", "Together these used 5.9 vCPU-hours."]}}